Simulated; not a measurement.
{"material": "amorphous Si₅₇H₄₃ at 1.706 g/cm³", "family": "covalent amorphous films", "design": {"base": "Si", "second": "H", "second_percent": 43, "third": null, "third_percent": 0, "fourth": null, "fourth_percent": 0, "packing": 82}, "nominal_atomic_percent": {"H": 43.0, "Si": 57.0}, "method": "One cell of this glass, which learned potentials quenched from the melt and DFT then relaxed. One cell's values scatter about the glass's. Springs hindered gas molecules from forming while it was hot, and where there is Si they also hinder any O from bonding to C or H. The density is an input. So fast a quench leaves far more dangling bonds than a real film has, and the composition may really crystallise or unmix. VASP then calculated the cells in r²SCAN+rVV10 at one k-point, without spin. A learned potential proposes how the ions follow a strain or a field, and directions in which it slides are pinned. That can leave one cell's modulus a fifth too high. The moduli are Voigt's averages, an upper bound. Neighbours are counted within 0.4 Å of the sum of their covalent radii but not across four-membered rings, and their means are over the atoms other than hydrogen. The mean bond length averages each kind of bond's median, and leaves out bonds to hydrogen. The formation energy is from the elements' crystals and molecules, with no correction. The electrons' responses are plain r²SCAN's. The spectrum is of independent electrons on a finer mesh, with the empty bands raised by HSE06's shift. The index is at 633 nm, from ε∞ in a finite field, with that spectrum's dispersion.", "check_against_measurements": {"summary": "Against measurements on deposited films, at their measured densities, this method's mean error, and its root-mean-square error in a change, were: Young's modulus 15% high and 31% (9 cases, and 4 with no value); index 31% high and 76% (10 cases, and 7 with no value); dielectric constant κ 4% low and 23% (13 cases, and 1 with no value). Over amorphous materials of all sorts, they were 1% high and 2% for 50 bond lengths, and 1% high and 13% for 53 coordination numbers. The index did no better than predicting no change. No formation energy or thermal conductivity was compared.", "properties": {"Young's modulus": {"bar": "missed, with an error in a change of 31%, against a bar of 22% and 143% for predicting no change", "least_change_taken_as_resolved": "37%"}, "dielectric constant κ": {"bar": "missed, with an error in a change of 23%, against a bar of 15% and 40% for predicting no change", "least_change_taken_as_resolved": "27%"}, "mean bond length": {"bar": "missed, with an error in a change of 2.7% among films, against a bar of 2% and 22% for predicting no change", "least_change_taken_as_resolved": "4%"}, "mean coordination number": {"bar": "missed, with an error in a change of 13% (15% among films), against a bar of 10% and 69% for predicting no change", "least_change_taken_as_resolved": "17%"}}, "failed": {"refractive index": "an error in a change of 76%, against a bar of 3.5% and 18% for predicting no change"}}, "atoms_in_the_cell": {"H": 62, "Si": 82}, "density_g_per_cm3": 1.706, "youngs_modulus_gpa": 43.146, "mean_coordination": 3.963, "mean_bond_length_angstrom": 2.349, "formation_energy_ev_per_atom": 0.143, "pressure_gpa": 0.086, "bulk_modulus_gpa": 28.402, "shear_modulus_gpa": 17.302, "failures": [], "structure_from_the_learned_potential": {"cubic_cell_side_angstrom": 13.205, "positions_angstrom": {"H": [[10.977, 11.607, 7.651], [9.305, 1.962, 8.407], [2.083, 11.91, 10.039], [9.286, 10.232, 10.692], [5.808, 3.084, 5.811], [3.592, 2.112, 10.915], [10.11, 7.395, 10.339], [4.148, 4.678, 11.523], [0.383, 0.058, 0.392], [11.381, 9.789, 1.23], [1.366, 10.307, 9.343], [9.467, 11.805, 5.004], [2.215, 8.671, 10.515], [7.49, 8.873, 9.504], [6.484, 0.813, 6.145], [12.142, 1.467, 0.763], [0.276, 10.859, 7.313], [0.98, 5.975, 7.912], [13.076, 11.35, 4.752], [6.711, 5.011, 6.721], [2.493, 5.36, 9.917], [2.407, 1.549, 7.183], [4.56, 5.697, 7.394], [9.638, 8.103, 6.428], [11.555, 7.126, 1.472], [0.256, 4.662, 9.586], [7.808, 6.932, 7.625], [1.873, 12.039, 4.762], [5.447, 7.902, 7.072], [12.759, 8.927, 6.397], [4.947, 9.837, 8.316], [5.548, 2.078, 7.95], [6.861, 4.616, 10.017], [12.741, 2.287, 3.158], [12.848, 8.933, 12.037], [2.027, 2.823, 3.842], [5.13, 12.279, 8.035], [7.283, 9.786, 7.129], [3.373, 3.672, 7.025], [6.164, 0.232, 9.327], [13.184, 0.171, 10.983], [0.497, 2.275, 10.056], [2.96, 11.301, 7.726], [4.453, 12.185, 10.064], [12.888, 8.849, 8.567], [13.155, 6.965, 10.702], [1.556, 4.12, 11.692], [10.943, 12.694, 9.79], [8.007, 11.924, 9.491], [11.635, 5.951, 8.693], [9.089, 5.355, 9.659], [11.109, 2.051, 4.604], [12.864, 12.947, 8.371], [11.207, 4.022, 10.054], [4.48, 4.254, 9.201], [0.757, 0.872, 4.273], [11.413, 10.375, 11.747], [8.189, 2.632, 5.062], [11.313, 12.985, 4.934], [5.678, 2.55, 10.072], [0.133, 11.312, 12.251], [0.146, 2.564, 6.929]], "Si": [[12.365, 8.467, 5.045], [6.451, 6.957, 0.98], [5.865, 10.69, 13.009], [1.864, 9.626, 2.955], [4.466, 8.451, 8.048], [8.441, 10.527, 2.271], [0.571, 1.493, 11.325], [10.072, 1.701, 12.004], [0.023, 6.293, 4.947], [5.768, 8.265, 2.751], [4.054, 12.042, 7.049], [9.965, 10.549, 11.975], [6.917, 8.675, 12.607], [10.103, 8.594, 5.091], [12.98, 10.276, 3.729], [4.352, 5.03, 4.304], [2.851, 1.136, 11.769], [3.949, 5.232, 10.161], [8.266, 3.746, 4.057], [5.453, 1.828, 6.494], [9.085, 3.362, 0.15], [9.127, 7.11, 3.606], [0.319, 11.785, 0.444], [3.238, 12.207, 10.912], [0.789, 9.732, 8.117], [7.042, 12.652, 12.392], [11.746, 6.28, 0.249], [3.274, 9.213, 4.816], [2.396, 11.126, 1.256], [9.656, 2.915, 2.363], [3.465, 3.718, 1.125], [11.805, 11.075, 1.874], [6.829, 3.246, 12.933], [12.213, 2.408, 12.813], [2.061, 7.47, 2.06], [2.1, 0.24, 4.329], [7.601, 6.151, 6.378], [9.427, 5.392, 5.114], [6.129, 10.57, 2.102], [8.92, 10.489, 4.565], [8.691, 1.859, 10.09], [3.339, 0.89, 6.224], [0.871, 5.665, 2.879], [12.106, 4.582, 9.01], [7.078, 7.707, 4.635], [2.542, 4.085, 3.229], [2.414, 8.538, 6.913], [4.932, 10.903, 5.214], [10.298, 0.869, 5.048], [9.381, 12.712, 12.768], [3.878, 7.276, 3.553], [7.114, 7.811, 10.485], [2.072, 7.031, 12.984], [11.645, 4.58, 5.174], [3.613, 10.559, 12.517], [8.781, 6.962, 1.265], [3.781, 1.432, 0.678], [13.175, 7.49, 12.092], [12.875, 4.407, 0.983], [3.283, 8.425, 11.53], [8.971, 9.14, 0.432], [3.593, 5.038, 6.488], [9.021, 6.434, 10.676], [6.095, 3.712, 3.229], [5.244, 12.35, 3.333], [1.792, 4.684, 13.055], [6.114, 1.172, 0.502], [11.851, 3.469, 3.016], [12.025, 3.235, 7.087], [7.378, 13.125, 10.108], [7.001, 9.835, 5.664], [9.636, 5.574, 12.808], [4.838, 7.375, 10.078], [1.66, 6.348, 6.636], [9.781, 12.335, 1.8], [6.872, 3.249, 10.596], [5.638, 4.687, 1.103], [3.241, 13.035, 2.325], [8.942, 0.845, 3.12], [10.455, 1.488, 7.321], [6.561, 1.141, 2.84], [11.391, 12.829, 8.382]]}}, "structure_relaxed_by_dft": {"cubic_cell_side_angstrom": 13.205, "positions_angstrom": {"H": [[10.139, 11.901, 7.719], [8.945, 2.155, 7.169], [2.204, 11.872, 9.884], [9.196, 10.189, 10.716], [5.678, 3.113, 5.952], [3.659, 2.079, 10.783], [10.111, 7.527, 10.575], [4.372, 4.554, 11.338], [0.545, 0.035, 0.33], [11.413, 9.846, 1.116], [1.214, 10.231, 9.325], [9.555, 11.795, 5.061], [2.253, 8.628, 10.45], [7.549, 8.886, 9.518], [6.358, 0.813, 6.197], [12.404, 1.435, 1.095], [0.123, 10.824, 7.266], [0.784, 5.948, 7.699], [13.095, 11.209, 4.735], [6.437, 5.196, 6.859], [2.755, 5.09, 9.591], [2.209, 1.48, 7.023], [4.335, 5.677, 7.375], [9.661, 8.124, 6.482], [11.661, 7.044, 1.494], [0.518, 4.998, 9.773], [7.664, 7.104, 7.656], [1.94, 11.892, 4.6], [5.339, 7.892, 6.94], [12.954, 8.773, 6.176], [4.813, 9.815, 8.238], [5.267, 1.973, 8.022], [7.094, 4.697, 10.215], [12.834, 2.533, 3.639], [13.067, 9.145, 12.582], [2.15, 2.638, 3.687], [5.027, 12.248, 7.985], [7.233, 9.857, 7.117], [3.136, 3.634, 7.0], [6.471, 0.355, 9.215], [13.195, 0.28, 10.915], [0.48, 2.504, 10.243], [2.851, 11.244, 7.609], [4.589, 12.18, 10.054], [12.769, 8.759, 8.426], [13.134, 7.603, 10.721], [1.851, 4.115, 11.449], [11.398, 12.746, 9.561], [8.318, 12.073, 9.564], [11.804, 6.32, 9.128], [9.314, 5.451, 9.674], [10.996, 1.885, 5.13], [12.297, 13.015, 7.35], [11.571, 4.503, 10.712], [4.951, 4.281, 9.021], [0.702, 0.683, 4.153], [11.417, 10.196, 11.608], [8.097, 2.502, 5.158], [11.397, 13.038, 4.224], [5.979, 2.572, 10.148], [0.051, 11.359, 12.168], [13.032, 2.691, 7.425]], "Si": [[12.34, 8.371, 4.883], [6.489, 6.919, 1.003], [5.917, 10.67, 12.95], [1.828, 9.501, 2.848], [4.389, 8.406, 7.973], [8.435, 10.482, 2.251], [0.633, 1.542, 11.379], [10.234, 1.668, 12.233], [13.046, 6.133, 4.783], [5.694, 8.229, 2.733], [3.953, 12.022, 6.983], [9.997, 10.461, 11.941], [6.953, 8.627, 12.594], [10.102, 8.59, 5.127], [12.97, 10.213, 3.635], [4.301, 4.928, 4.285], [2.928, 1.112, 11.662], [4.193, 5.119, 9.97], [8.172, 3.66, 4.208], [5.299, 1.807, 6.542], [9.244, 3.35, 0.341], [9.084, 7.074, 3.7], [0.324, 11.772, 0.365], [3.314, 12.178, 10.819], [0.666, 9.691, 8.059], [7.126, 12.652, 12.359], [11.809, 6.338, 0.173], [3.227, 9.146, 4.747], [2.385, 11.024, 1.152], [9.668, 2.911, 2.591], [3.522, 3.71, 1.001], [11.803, 11.114, 1.825], [6.988, 3.211, 13.048], [12.397, 2.292, 13.076], [1.985, 7.271, 2.045], [2.081, 0.12, 4.192], [7.379, 6.273, 6.451], [9.203, 5.392, 5.285], [6.122, 10.531, 2.063], [8.92, 10.477, 4.543], [9.016, 1.984, 10.233], [3.218, 0.851, 6.119], [0.733, 5.354, 2.74], [12.272, 4.953, 9.468], [7.016, 7.773, 4.633], [2.552, 3.962, 3.116], [2.307, 8.498, 6.849], [4.861, 10.888, 5.152], [10.238, 0.315, 5.072], [9.469, 12.641, 12.76], [3.815, 7.167, 3.519], [7.144, 7.795, 10.456], [2.156, 7.017, 12.923], [11.406, 4.667, 5.654], [3.657, 10.531, 12.435], [8.818, 6.928, 1.345], [3.849, 1.4, 0.578], [0.044, 7.721, 12.199], [13.069, 4.464, 0.683], [3.341, 8.395, 11.454], [9.004, 9.088, 0.436], [3.43, 4.976, 6.43], [9.067, 6.466, 10.739], [6.06, 3.628, 3.259], [5.195, 12.304, 3.267], [1.935, 4.697, 12.811], [6.19, 1.129, 0.516], [11.471, 2.954, 4.057], [11.805, 3.51, 7.68], [7.604, 0.052, 10.127], [6.968, 9.911, 5.649], [9.686, 5.565, 12.87], [4.883, 7.337, 9.997], [1.521, 6.317, 6.45], [9.752, 12.304, 1.785], [7.139, 3.298, 10.725], [5.701, 4.645, 1.121], [3.222, 12.974, 2.185], [8.943, 0.786, 3.133], [10.061, 1.957, 8.137], [6.562, 1.049, 2.857], [11.028, 13.02, 8.128]]}}, "run_times": ["melt and quenches on learned NEPs in LAMMPS, and an anneal on PET-MAD-S 1.6, 6 runs (144 to 145 atoms): 8,584 to 8,764 s each on 4 vCPUs (AMD EPYC).", "r²SCAN+rVV10 relaxation in VASP, 6 runs (144 to 145 atoms): 490 to 1,137 s each on 16 vCPUs (AMD EPYC, Intel Xeon).", "r²SCAN response to a field in VASP, 3 runs (144 atoms): 1,142 to 1,513 s each on 16 vCPUs (AMD EPYC, Intel Xeon).", "r²SCAN+rVV10 force constants in VASP, 3 runs (144 atoms): 634 to 796 s each on 16 vCPUs (AMD EPYC, Intel Xeon).", "r²SCAN+rVV10 elastic constants in VASP, 6 runs (144 to 145 atoms): 654 to 1,147 s each on 16 vCPUs (AMD EPYC, Intel Xeon).", "HSE06 levels in VASP, 4 runs (144 atoms): 74 to 384 s each on 16 vCPUs (AMD EPYC).", "r²SCAN optical spectrum in VASP, 4 runs (144 atoms): 273 to 759 s each on 16 vCPUs (AMD EPYC, Intel Xeon).", "r²SCAN response to a field in VASP, with no result: 70 s on 16 vCPUs (AMD EPYC).", "r²SCAN response to a field in VASP (again, by damped steps, as the Born charges had missed their sum rule) (144 atoms): 2,823 s on 16 vCPUs (Intel Xeon)."]}